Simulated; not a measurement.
{"formula": "C12H8IN3", "space_group": "P-1", "property": "refractive index and optical absorption", "method": {"name": "r²SCAN+rVV10 by independent particles, moved to HSE06's gap, without excitons, local fields, phonons or spin–orbit coupling", "program": "dft", "known_error": "In our tests on three crystals of molecules or rare-gas atoms the refractive index was 6 to 9% too high, partly because their relaxed cells are denser than the measured ones."}, "notes": ["Local fields, which are strong in a molecule or a molecular ion, would lower the index most along its bonds, and can halve the birefringence. If p, d or f levels of I form a band edge, spin–orbit coupling mixes them, which can brighten a weak or forbidden transition, though not one that parity forbids, and can shrink the spread between polarisations.", "The onsets rest on HSE06's gap, which is too narrow in such crystals, and leave out excitons, which lower a real edge and so take back much of that error, or reverse it. In our two tests, that gap lay 0.3 and 0.4 eV above the measured edge of absorption.", "Coordinates of k are in the reciprocal axes of the conventional cell.", "The remaining notes are on the crystal's structure and ground state.", "r²SCAN makes azides too stable beside N₂. So an azide can seem stable though the real one would release energy by giving off N₂.", "In a crystal of molecules, the gap in r²SCAN+rVV10 was typically 35 to 45% narrower than by G₀W₀ in our tests."], "values": {"refractive_index_at_long_wavelengths": 2.01, "electronic_permittivity": 4.03, "refractive_index_at_589_nm": 2.1, "refractive_index_at_589_nm_by_polarisation": {"at 16° from a": 1.71, "at 34° from b": 2.25, "at 45° from c": 2.29}, "birefringence_at_long_wavelengths": 0.491, "birefringence_at_589_nm": 0.584, "abbe_number": 14, "onset_of_direct_absorption_at_1_per_μm_eV": 3.84, "onset_above_band_gap_eV": 0.08, "onset_of_direct_absorption_at_10_per_μm_eV": 4.11, "direct_absorption_at_589_nm_per_μm": 0, "efficiency_of_an_ideal_solar_cell_0.5_μm_thick_by_direct_absorption_percent": 0.2}, "structure": {"cell": {"a": 7.362, "b": 8.702, "c": 9.807, "alpha": 113.2, "beta": 91.96, "gamma": 111.58}, "sites": [["C", "2i", 0.1634, 0.3512, 0.2681], ["C", "2i", 0.1775, 0.2686, 0.1182], ["C", "2i", 0.1868, 0.5333, 0.335], ["C", "2i", 0.2115, 0.1156, 0.7846], ["C", "2i", 0.2155, 0.3673, 0.0313], ["C", "2i", 0.227, 0.6356, 0.2519], ["C", "2i", 0.2308, 0.2945, 0.8728], ["C", "2i", 0.2301, 0.0614, 0.6347], ["C", "2i", 0.2408, 0.5505, 0.1028], ["C", "2i", 0.2703, 0.4131, 0.8036], ["C", "2i", 0.2674, 0.1829, 0.569], ["C", "2i", 0.2887, 0.362, 0.654], ["H", "2i", 0.1325, 0.2718, 0.3331], ["H", "2i", 0.1602, 0.1272, 0.0693], ["H", "2i", 0.1776, 0.5972, 0.4529], ["H", "2i", 0.1829, 0.0189, 0.8334], ["H", "2i", 0.2155, 0.9224, 0.5687], ["H", "2i", 0.2463, 0.7774, 0.3011], ["H", "2i", 0.2794, 0.1372, 0.451], ["H", "2i", 0.3208, 0.4598, 0.6062], ["N", "2i", 0.3097, 0.9827, 0.1926], ["N", "2i", 0.3697, 0.774, 0.7212], ["N", "2i", 0.4706, 0.1037, 0.2353], ["I", "2i", 0.2962, 0.6767, 0.9539]], "relaxed_in": "r²SCAN+rVV10", "starting_structure": "a measured one from the Crystallography Open Database"}, "ground_state": {"method": "r²SCAN+rVV10", "program": "dft", "energy_above_hull_meV_per_atom": 405, "magnetic_order": "none"}, "notes_on_the_results": {"notes": ["Every transition is moved up by 0.76 eV, which makes the least direct gap 3.83 eV, as in HSE06. The band gap in HSE06 is 3.77 eV, and without phonons nothing is absorbed between the two.", "The transition across r²SCAN+rVV10's least direct gap, at a point near k = (0.39, −0.2, 0.46), is weak: its Kane energy 2|p|²/m is 0.04 eV, as a mean over polarisations. The first transition at that point whose mean Kane energy is 1 eV or more lies 0.59 eV higher.", "Some polarisation reaches 1 per μm at 3.83 eV, and at 4.05 eV all of them do, a spread of 0.22 eV. The first polarisation lies at 26° from c and the last at 12° from a, 88° apart.", "Up to 11 eV, the mean ε₂, smoothed by 0.1 eV, has 6 peaks, of which the lowest in energy and the most prominent are 8.6 at 4.5 eV, 4.6 at 5.3 eV, 3.8 at 6.5 eV and 5.8 at 7.3 eV."]}, "run_times": {"this_property": ["HSE06 single point with band energies (48 atoms, 12 k-points, bands at 8 k-points): 52 s on 16 vCPUs (Intel Xeon).", "r²SCAN+rVV10 single point with independent-particle optics (48 atoms, 36 k-points, 211 bands, k·p interpolation between the k-points): 87 s on 16 vCPUs (Intel Xeon).", "r²SCAN+rVV10 single point with independent-particle optics (48 atoms, 36 k-points, 1 k-point for the optics, 69 empty bands): 43 s on 16 vCPUs (Intel Xeon).", "Together these used 49 vCPU-minutes."]}}